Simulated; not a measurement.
{"title": "Zn in place of Ga, by its depth in GaAs(110), strained by −3.0% in its plane", "sort": "surface segregation", "process": "epitaxy on GaAs from the vapour, or its doping, pretreatment or contamination", "equation": "Zn (deep) + Ga (shallow) → Zn (shallow) + Ga (deep)", "surface": "GaAs(110), strained by −3.0% in its plane: unreconstructed, and the face of cleavage rather than the usual one of growth. It is clean.", "series": [{"series": "surface segregation, as the strain changes (dopant: Zn; its sublattice: cation sites; crystal: GaAs; face: (110); cover: none)", "what_changes": "the strain", "here": "strained by −3.0% in its plane"}, {"series": "surface segregation, as the face changes (dopant: Zn; its sublattice: cation sites; crystal: GaAs; cover: none; strain: strained by −3.0% in its plane)", "what_changes": "the face", "here": "(110)"}, {"series": "surface segregation, as the dopant changes (its sublattice: cation sites; crystal: GaAs; face: (110); cover: none; strain: strained by −3.0% in its plane)", "what_changes": "the dopant", "here": "Zn"}], "method": {"slab": "The slab has 9 atomic layers, and was built, before its strain, at the bulk's r²SCAN+rVV10 lattice constants. Its lowest layer is held, as is the underside's ending of H. The top's reconstruction and cover were chosen, and weren't tested against others. The dopant was relaxed from the lattice's sites. No other form, such as an interstitial, was searched for. For this record DFT relaxed all but the 24 held atoms of the slab's 120 (Ga₅₃ZnAs₅₄H₁₂), in a periodic cell of 11.62 by 10.96 Å at 90° (1.27 nm²) that is 30 Å high.", "dft": "Plane-wave PAW DFT in our DFT code, with a cutoff of 510 eV (around which the plane waves fade out), a 2×2 mesh of k-points shifted from Γ by 0.5 and 0.5 of a step, Gaussian smearing of 0.02 eV and a dipole correction. Structures were converged on r²SCAN+rVV10's own forces, to 0.03 eV/Å unless a doubt says otherwise, by our optimiser, in which a learned potential only chooses the next point. Each energy is then a single point with a search for lower electronic states, magnetic ones included. The values in HSE06-D3(BJ), rev-vdW-DF2 and RPBE are such single points on r²SCAN+rVV10's structures, and not those methods' own minima or saddles. RPBE has no dispersion term, so can put a state that dispersion binds, as it does a large adsorbed molecule, far too high.", "search": "Each slab was relaxed by DFT from the built lattice, with no search for rebuilt forms, so a lower form may exist."}, "known_errors": ["This sort of step missed our check against measurements. Against 6 measured segregation enthalpies on Si(001) and Ge(001), r²SCAN+rVV10 was off by 0.29 eV on average (53% of their mean size), and too low in 4. On the same structures the error was 0.30 eV (53%) in HSE06-D3(BJ), 0.26 eV (47%) in rev-vdW-DF2, 0.28 eV (51%) in RPBE. Of 9 differences over 0.3 eV between those cases, r²SCAN+rVV10 had the right sign in 8, and was off by 0.39 eV (72%) on average. The references are all one laboratory's, from growth that may not have reached equilibrium, and no compound was checked.", "On our structures, mostly of non-metals, VASP's single points repeated 133 of r²SCAN+rVV10's barriers to 0.008 eV on average (1% of their mean size), and 159 reaction energies to 0.012 eV (1%). A finer k-mesh moved such values by under 0.01 eV on average (under 1%), and by 0.17 eV at most.", "Segregation energies can depend more on the k-mesh than that average, where the dopant gives a carrier. A dopant can also give its carrier to the surface's own states, and its energy then needn't have levelled off by the deep reference's layer.", "Energies are electronic ones, extrapolated to no smearing, with no zero-point, thermal or entropy terms and no spin–orbit coupling. They hold for this slab and coverage, and the slab's size wasn't varied for this case."], "values": [{"quantity": "segregation energy to the top atomic layer", "definition": "The neutral slab's energy with the Zn atom there, less that with it in the sixth atomic layer, so it's negative where the shallower site is favoured. There is one Zn atom to 127 Å² of the face, so neither state is the dilute bulk's.", "eV": {"r²SCAN+rVV10": 0.0, "HSE06-D3(BJ)": -0.03, "rev-vdW-DF2": 0.02, "RPBE": -0.02}, "agreement": "The slab's 3 methods with dispersion lie on both sides of zero, and span 0.05 eV."}, {"quantity": "segregation energy to the second atomic layer", "definition": "As for the value before, at this site.", "eV": {"r²SCAN+rVV10": 0.0, "HSE06-D3(BJ)": -0.01, "rev-vdW-DF2": -0.02, "RPBE": -0.05}, "agreement": "The slab's 3 methods with dispersion span 0.02 eV."}, {"quantity": "segregation energy to the third atomic layer", "definition": "As for the value before, at this site.", "eV": {"r²SCAN+rVV10": 0.02, "HSE06-D3(BJ)": 0.02, "rev-vdW-DF2": 0.04, "RPBE": 0.04}, "agreement": "The slab's 3 methods with dispersion agree on the sign, and span 0.02 eV."}, {"quantity": "segregation energy to the fourth atomic layer", "definition": "As for the value before, at this site.", "eV": {"r²SCAN+rVV10": 0.0, "HSE06-D3(BJ)": -0.01, "rev-vdW-DF2": 0.0, "RPBE": 0.0}, "agreement": "The slab's 3 methods with dispersion span 0.01 eV."}], "notes": ["HSE06-D3(BJ)'s values are less sure, since the program warned of the state “Zn in the top atomic layer”, the state “Zn in the second atomic layer”, the state “Zn in the third atomic layer”, the state “Zn in the fourth atomic layer” and the state “Zn in the sixth atomic layer” (gap may close).", "In HSE06-D3(BJ) the atoms' moments differ much from r²SCAN+rVV10's in the state “Zn in the third atomic layer”, the state “Zn in the fourth atomic layer” and the state “Zn in the sixth atomic layer”."], "states": {"about": "All of these are r²SCAN+rVV10's, unless a key names another method. An atom's number is its place in the cell, and a bonded neighbour is any atom within about 1.3 times the sum of the covalent radii, which at a saddle can be a mere contact. Atoms' moments are Hirshfeld's. A slab's gap and edges are those of the whole thin slab at its k-points, surface states and underside included, so they aren't the material's own. Those points omit Γ, so they can overstate even the slab's gap, and serve only to compare states. The dipole is the whole cell's, and is positive where its positive end is on top.", "each": [{"state": "Zn in the top atomic layer", "formula": "Ga₅₃ZnAs₅₄H₁₂", "forms_relaxed_by_dft": 1, "bonded_neighbours_Å": {"Zn8": "As20 2.38, As4 2.40, As5 2.40"}, "bader_charges_e": {"Zn8": 0.52}, "moments_muB": {"cell": 0.92}, "gap_eV": {"r²SCAN+rVV10": 0.05, "HSE06-D3(BJ)": 0.12}, "band_edges_from_the_vacuum_eV": {"HSE06-D3(BJ)": {"highest_filled": -5.51, "lowest_empty": -5.39}}, "dipole_e_Å": -0.33, "positions_Å": "As4 1.93 3.76 23.88; As5 5.81 3.76 23.88; Zn8 3.87 4.99 23.19; As20 3.87 6.72 21.55"}, {"state": "Zn in the second atomic layer", "formula": "Ga₅₃ZnAs₅₄H₁₂", "forms_relaxed_by_dft": 1, "bonded_neighbours_Å": {"Zn16": "As14 2.42, As13 2.42, As4 2.47, As28 2.48"}, "bader_charges_e": {"Zn16": 0.53}, "moments_muB": {"cell": 0.5}, "gap_eV": {"r²SCAN+rVV10": 0.01, "HSE06-D3(BJ)": 0.09}, "dipole_e_Å": -0.35, "positions_Å": "As4 1.94 3.88 24.00; As13 0.06 1.31 21.51; As14 3.82 1.31 21.51; Zn16 1.94 2.81 21.77; As28 1.94 3.96 19.57"}, {"state": "Zn in the third atomic layer", "formula": "Ga₅₃ZnAs₅₄H₁₂", "forms_relaxed_by_dft": 1, "bonded_neighbours_Å": {"Zn32": "As29 2.39, As44 2.40, As28 2.40, As20 2.41"}, "bader_charges_e": {"Zn32": 0.56}, "gap_eV": {"r²SCAN+rVV10": 0.0, "HSE06-D3(BJ)": 0.08}, "dipole_e_Å": -0.25, "positions_Å": "As20 3.88 6.76 21.49; As28 1.97 4.00 19.52; As29 5.79 4.00 19.52; Zn32 3.88 5.44 19.48; As44 3.87 6.72 17.46"}, {"state": "Zn in the fourth atomic layer", "formula": "Ga₅₃ZnAs₅₄H₁₂", "forms_relaxed_by_dft": 1, "bonded_neighbours_Å": {"Zn40": "As38 2.38, As37 2.39, As28 2.40, As52 2.41"}, "bader_charges_e": {"Zn40": 0.57}, "gap_eV": {"r²SCAN+rVV10": 0.0, "HSE06-D3(BJ)": 0.08}, "dipole_e_Å": -0.18, "positions_Å": "As28 1.94 3.97 19.53; As37 0.03 1.28 17.43; As38 3.85 1.28 17.44; Zn40 1.94 2.71 17.48; As52 1.94 3.97 15.43"}, {"state": "Zn in the sixth atomic layer", "formula": "Ga₅₃ZnAs₅₄H₁₂", "forms_relaxed_by_dft": 1, "bonded_neighbours_Å": {"Zn64": "As62 2.38, As61 2.39, As76 2.40, As52 2.40"}, "bader_charges_e": {"Zn64": 0.57}, "gap_eV": {"r²SCAN+rVV10": 0.0, "HSE06-D3(BJ)": 0.08}, "dipole_e_Å": -0.04, "positions_Å": "As52 1.94 3.98 15.42; As61 0.03 1.27 13.39; As62 3.84 1.27 13.39; Zn64 1.94 2.70 13.38; As76 1.94 3.97 11.34"}]}, "run_times": ["r²SCAN+rVV10 relaxation in our DFT code, with the learned potential PET-MAD choosing the steps, 5 runs (120 atoms): 297 to 656 s each on 32 vCPUs (AMD EPYC, Intel Xeon).", "r²SCAN+rVV10 single point in our DFT code, with a search for lower electronic states, 5 runs (120 atoms): 187 to 868 s each on 32 vCPUs (AMD EPYC, Intel Xeon).", "rev-vdW-DF2 single point in our DFT code, with a search for lower electronic states, 5 runs (120 atoms): 134 to 460 s each on 32 vCPUs (AMD EPYC, Intel Xeon).", "RPBE single point in our DFT code, with a search for lower electronic states, 5 runs (120 atoms): 152 to 587 s each on 32 vCPUs (AMD EPYC, Intel Xeon).", "HSE06-D3(BJ) single point in our DFT code, with a search for lower electronic states, 5 runs (120 atoms): 35 to 42 s each on one H100."]}